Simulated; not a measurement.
{"formula": "Sb2Se3", "space_group": "R-3m", "property": "Bader charges", "method": {"name": "r²SCAN+rVV10, with Bader's analysis of the density", "program": "our DFT code", "known_error": "In our tests on over 100 crystals, our DFT code's and VASP's mean charges of an element differed by 0.01 e in the median, and by about 0.3 e at most, in perchlorates, where our DFT code's match a calculation with all the electrons."}, "notes": ["Sites are numbered by element in the order of the structure's list, and are given only where an element's atoms differ by 0.05 e or more.", "A Bader charge is not an oxidation state: in a salt it's usually smaller, and in an alloy it also counts how the atoms share the space.", "Our own script averages the atoms' charges, and gives any maximum of the density on a bond between two like atoms of a non-metal or metalloid to those atoms.", "The values leave out spin–orbit coupling.", "The remaining notes are on the crystal's structure and ground state.", "With spin–orbit coupling a gap in r²SCAN+rVV10 is usually too narrow, so it needn't be nearer the real one than the gap without."], "caution": "The crystal's structure or ground state is in some doubt; see the notes after the results.", "values": {"mean_charges_e": {"Sb": 0.98, "Se": -0.66}, "charges_of_unlike_sites_e": {"Se1": -0.77, "Se2": -0.6}, "mean_basin_volumes_Å3": {"Sb": 22.5, "Se": 30.3}}, "structure": {"cell": {"a": 4.03, "c": 28.992}, "sites": [["Sb", "6c", 0, 0, 0.3981], ["Se", "3a", 0, 0, 0], ["Se", "6c", 0, 0, 0.2153]], "relaxed_in": "r²SCAN+rVV10", "starting_structure": "a calculated one from the Open Quantum Materials Database"}, "ground_state": {"method": "r²SCAN+rVV10", "program": "our DFT code", "energy_above_hull_meV_per_atom": 17, "magnetic_order": "none"}, "notes_on_the_results": {"notes": ["The remaining notes are on the crystal's structure and ground state.", "The crystal lies 17 meV per atom above another structure of this formula, a measured one (COD 1537807) in space group Pnma, whose strongest bonds, judged by their lengths, form chains.", "In r²SCAN+rVV10, a gap as narrow as this crystal's is often half the real one, or less."]}, "run_times": {"this_property": ["Our DFT code, r²SCAN+rVV10 single point with Bader charges (5 atoms, 392 k-points): 12 s on 4 vCPUs (AMD EPYC)."]}}